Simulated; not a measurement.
{"formula": "Ba5Sb3", "space_group": "P6_3/mcm", "property": "band gap and magnetic moments under pressure", "method": {"name": "r²SCAN+rVV10, from cells of slightly less and more volume with the shape and atoms relaxed, at 0 K", "program": "dft", "known_error": "In our tests of r²SCAN on nine mostly stiff crystals without moments, the gap's dE/d ln V was on average 1.0 eV from the measured one and its dE/dP 7 meV per GPa, though a soft crystal's error per GPa can be many times that, and those tests say nothing of a magnet's slopes."}, "notes": ["The slopes leave out spin–orbit coupling, which can change them.", "The remaining notes are on the crystal's structure and ground state.", "r²SCAN+rVV10 can choose the wrong magnetic order, or give one to a crystal that really has none."], "caution": "Some of these results are doubtful; see the notes after them.", "structure": {"cell": {"a": 10.052, "c": 7.751}, "sites": [["Ba", "4d", "1/3", "2/3", 0], ["Ba", "6g", 0.2559, 0, 0.25], ["Sb", "6g", 0.6096, 0, 0.25]], "relaxed_in": "r²SCAN+rVV10", "starting_structure": "a calculated one from the Materials Project"}, "values": {"gap_slope_with_pressure_meV_per_GPa": 51.7, "gap_slope_with_log_volume_eV": -1.39, "least_direct_gap_slope_with_log_volume_eV": 0.14, "log_moment_slope_with_log_volume": 0.04, "hydrostatic_bulk_modulus_GPa": 26.8}, "ground_state": {"method": "r²SCAN+rVV10", "program": "dft", "energy_above_hull_meV_per_atom": 0, "band_gap_eV": 0.24, "band_gap_with_spin_orbit_eV": 0.24, "magnetic_order": "ferromagnetic", "kind_of_order_is_decided_in_this_method": false}, "notes_on_the_results": {"notes": ["With 1% less and more volume (steps of 0.01 in ln V), and the shape and atoms relaxed, in the same magnetic order, the pressure changes by +0.27 and −0.26 GPa, which is a bulk modulus of 26.8 GPa. Each 1% of volume changes a by 0.20% and c by 0.61%.", "The r²SCAN+rVV10 gap changes by +14 meV when squeezed and by −14 meV when stretched, so dE/d ln V is −1.39 eV and dE/dP is 51.7 meV per GPa.", "The least direct gap changes by −2 meV when squeezed and by +1 meV when stretched, so its dE/d ln V is 0.14 eV and its dE/dP is −5.1 meV per GPa.", "The integral of the spin density's size, which is 0.13 μB per atom, changes by −0.04% when squeezed and by +0.04% when stretched, so d ln m/d ln V is 0.04. The net moment doesn't change.", "A slope of under 1 eV in the volume is within the method's error, so even its sign is unsure.", "The remaining notes are on the crystal's structure and ground state.", "The magnetic order is undecided, since a rougher run with opposed spins, which are slight within the atomic spheres, ended near or below parallel spins and wasn't followed up.", "In r²SCAN+rVV10, a gap as narrow as this crystal's is often half the real one, or less."]}, "run_times": {"this_property": ["r²SCAN+rVV10 relaxation in a fixed cell, 5 runs (16 atoms, 80 k-points, spin-polarised): from 18 s (1 step) to 30 s (3 steps) on 16 vCPUs (AMD EPYC), summing to 1.9 min.", "r²SCAN+rVV10 single point with band energies, 3 runs (16 atoms, 80 k-points, bands at 48 k-points, spin-polarised): 34 s each on 16 vCPUs (AMD EPYC), summing to 1.7 min.", "Together these used 58 vCPU-minutes."]}}